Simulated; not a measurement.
{"formula": "CdAlAsSe", "space_group": "R3m", "property": "vacancy", "of": {"defect": "Cd vacancy", "charge": 0}, "method": {"name": "r²SCAN+rVV10 supercell, relaxed in a fixed cell", "program": "dft", "known_error": "In 25 pure metals the vacancy's energy was 0.3 eV from the measured one on average and up to 1.1 eV off, and five vacancies other than O's in compounds with a gap were 0.2 to 1.1 eV too low; no alloy or metallic compound was checked, and of magnetic compounds only two oxides, whose O vacancies were 0.3 and 0.9 eV too high."}, "notes": ["It is in a supercell of 64 atoms that repeats every 11.7 Å.", "In the compound the chemical potential of Cd is at most its element's, and wherever it is lower, the vacancy costs less by as much.", "This functional tends to spread holes that may really be localised, with a distortion and a deep level, and no starting structure was made to localise a single one.", "Only the neutral defect was calculated, though in a crystal with a gap a charged one may cost less.", "The remaining notes are on the crystal's structure and ground state.", "The gap in r²SCAN+rVV10 is typically 20 to 30% too narrow, by our tests."], "values": {"formation_energy_with_its_atom_put_in_its_element_eV": 2.93, "the_same_with_no_atom_moved_eV": 3.46, "element_as": "hcp Cd (space group P6_3/mmc)", "change_of_net_moment_muB": null}, "structure": {"cell": {"a": 4.104, "c": 20.663}, "sites": [["Cd", "3a", 0, 0, 0], ["Al", "3a", 0, 0, 0.4935], ["As", "3a", 0, 0, 0.1254], ["Se", "3a", 0, 0, 0.6105]], "relaxed_in": "r²SCAN+rVV10", "starting_structure": "a calculated one, made by putting other elements into a structure from the Materials Project or the Crystallography Open Database and relaxing it with the learned potential PET-OMat"}, "ground_state": {"method": "r²SCAN+rVV10", "program": "dft", "energy_above_hull_meV_per_atom": 11, "magnetic_order": "none"}, "notes_on_the_results": {"notes": ["Relaxing moves the nearest atoms: 1 As by 0.16 Å outwards; 3 Se by 0.31 Å inwards. The distances that shorten by 0.4 Å or more, to under 3.6 Å, are 3 Se–Se from 4.10 to 3.58 Å.", "It has a moment of 1.06 μB. This cell's electrons don't divide between the spins in whole numbers, as a lone defect's would, so its moment is unsure. The crystal's gap in r²SCAN+rVV10 is 1.62 eV, and the vacancy leaves 1.0 empty states in it, about 0.7 eV above the valence band, and 1.0 holes in the valence band or near it. Electrons or holes crowd the band of so small a cell, and an estimate of that, 0.04 eV, has been taken off the energy.", "A learned potential (PET-OMat) gave DFT its first guess, and found no other low minimum by pushing the atoms around this vacancy. From the undistorted crystal, DFT reached the same energy. Two further starting structures for DFT had a new bond between two of the vacancy's anions. Those gave no clearly lower form. Also relaxed: the same site from a starting structure with bonded anions, 0.50 eV higher (its largest move is Se's 1.74 Å and its shortest new contact is As–Se at 2.49 Å); the same site from a starting structure with bonded anions, 0.92 eV higher (its largest move is Se's 0.81 Å and its shortest new contact is Se–Se at 2.49 Å)."]}, "run_times": {"this_property": ["The learned potential PET-OMat, relaxations of a supercell with a vacancy (63 atoms, 1 defect position): 37 s on 16 vCPUs (AMD EPYC).", "r²SCAN+rVV10 relaxation in a fixed cell, 7 runs (4 k-points): from 22 s (63 atoms, 5 steps) to 42 s (63 atoms, 7 steps) on 16 vCPUs (AMD EPYC), summing to 4.1 min.", "r²SCAN+rVV10 single point, 10 runs (63 atoms, spin-polarised): from 18 s (4 k-points) to 57 s (3×3×3 k-mesh) on 16 vCPUs (AMD EPYC), summing to 4.8 min.", "r²SCAN+rVV10 single point, 2 runs (4 atoms): 3 s (64 k-points) and 5 s (432 k-points) on 4 vCPUs (AMD EPYC 9R45).", "Together these used 2.5 vCPU-hours.", "Its runs, timed or not, include those on the perfect crystal, but not any shared ones behind its element's energy."]}}